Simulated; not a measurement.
{"formula": "GaPSeS3", "space_group": "P1", "property": "second-order optical susceptibility", "method": {"name": "r²SCAN perturbation theory to third order, for the electrons at low frequency with the ions held", "program": "The DFT code, with our own scripts for the figures over directions", "known_error": "In our tests on 17 crystals with gaps over 1.5 eV in r²SCAN, a main entry was typically 15% from the one measured with infrared light and at worst 3 times it, in NaNO₂, and small entries were far rougher."}, "notes": ["The response has local fields but no excitons, and keeps r²SCAN's own gap, which is about 2.5 eV on its k-mesh, though a mesh can miss the band edges.", "d is half of χ⁽²⁾, in Voigt's notation with x along a, y along b and z normal to both. Symmetry, and Kleinman's at low frequency, gives the entries that aren't listed, and all change sign in the inverted crystal.", "A powder's d is Kurtz and Perry's root mean square over orientations, which ignores phase matching. The largest d is a size, without its sign.", "Miller's ratio is the powder's d over the cube of the mean linear susceptibility.", "The remaining notes are on the crystal's structure and ground state.", "The gap in r²SCAN is typically 20 to 30% too narrow, by our tests."], "structure": {"cell": {"a": 5.611, "b": 5.718, "c": 5.937, "alpha": 117.49, "beta": 118.06, "gamma": 90.1}, "sites": [["Ga", "1a", 0, 0, 0], ["P", "1a", 0.2567, 0.7616, 0.5057], ["Se", "1a", 0.8854, 0.4092, 0.2509], ["S", "1a", 0.1543, 0.0935, 0.7446], ["S", "1a", 0.3552, 0.8577, 0.2605], ["S", "1a", 0.5937, 0.6569, 0.7444]], "relaxed_in": "r²SCAN", "starting_structure": "a calculated one from the Open Quantum Materials Database"}, "values": {"powder_d_pm_per_V": 22.4, "largest_d_with_pump_and_harmonic_polarised_alike_pm_per_V": 37.0, "light_polarised_for_that_d": "at θ = 54° from z and φ = 31° from x", "d_pm_per_V": {"d14": -23.0, "d32": 11.7, "d31": -11.5, "d11": -6.02, "d23": -4.67, "d13": -3.35, "d22": -3.07, "d16": -1.91, "d12": 1.06, "d33": 0.31}, "refractive_indices_for_light_polarised": {"at θ = 65° from z and φ = −105° from x": 2.308, "at θ = 78° from z and φ = 159° from x": 2.317, "at θ = 28° from z and φ = 45° from x": 2.387}, "miller_ratio_pm_per_V": 0.252}, "ground_state": {"method": "r²SCAN", "program": "dft", "energy_above_hull_meV_per_atom": 3, "magnetic_order": "none"}, "run_times": {"this_property": ["r²SCAN DFPT Raman tensors and χ⁽²⁾ with their ground state (6 atoms, 4×4×4 k-mesh, further k-points of its own for the field's response): 2.0 min on 16 vCPUs (AMD EPYC)."]}}